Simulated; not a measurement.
{"subject": "Diffusion of one Cr adatom at a close-packed step of Rh(100)", "series": ["Adatoms at a close-packed step of Rh(100), in which the adatom changes", "Cr adatoms at a close-packed step of metals' fcc (100) faces, in which the substrate's metal changes"], "substrate": "The cell has Rh₈₀ and one adatom, in 10.69 × 12.25 Å at 84°, and is 23.4 Å high. It was cut from the fcc crystal (a = 3.780 Å in PBEsol), with close-packed rows along x, and its lowest 40 atoms are held. The slab is the vicinal (9 1 1) face, whose straight steps have no kinks and lie only four or five rows apart. The clean slab was relaxed in each semilocal method, also from one random shake, which found nothing lower by over 0.02 eV. No other reconstruction was tried, whatever the real face does.", "method": {"PBEsol": "Plane-wave PAW in the DFT code, with a cutoff of 420 eV (the middle of a smooth one), 3 × 3 k-points centred on Γ, Gaussian smearing of 0.15 eV extrapolated to zero, and a dipole correction. Spin is collinear, with a free moment. Each site and saddle is converged to 0.03 eV/Å on DFT's own forces, and each saddle's DFT curvature along its path is negative or nearly zero, unless a doubt says otherwise. Forces had an SCF tolerance of 1e-6 eV an atom, which is looser than the default. Each energy had the default, and the program's search for lower electronic states. In a magnetic slab that search keeps the order of the slab's moments.", "r²SCAN+rVV10": "Converged in the same way at its own lattice constant (+0.2%), with a cutoff of 510 eV. Its points began at PBEsol's, and it had no search of its own for other sites or paths.", "RPBE": "Converged in the same way at its own lattice constant (+1.9%), with a cutoff of 420 eV. Its points began at PBEsol's, and it had no search of its own for other sites or paths.", "search": "The learned potential PET-OMat-S v1.0.0, corrected to this case's 51 PBEsol points, proposed the structures. From 23 unlike places it found 4 sites and traced 6 paths between sites, and 1 exchange with one surface atom, of which DFT followed the lowest if it came within about 0.6 eV of the hops. Every energy here is DFT's, but which sites a saddle joins, and the stability of each point in other directions, rest on that corrected potential.", "left_out": "The energies have no zero-point or thermal part, and no spin–orbit coupling. The cell is neutral, and the surface has no defects but those named."}, "known_errors": ["Against 5 measured barriers along steps, r²SCAN+rVV10's median error is 35% (0.27 eV), and against 10 measured Ehrlich–Schwoebel barriers it is 0.15 eV (120% of their mean size), with 0.68 eV the worst. PBEsol's are 39% and 136%, and RPBE's 30% and 98%. Always guessing the median measured value would err by 18% and 0.05 eV (44%), so both miss our marks. It was noticed afterwards that one measured descent probably counts from a trap at the step's brink. Counted so, r²SCAN+rVV10's median error falls to 0.10 eV (85%), which still misses. Real steps have kinks, at which descent can be easier. On flat faces, mostly of metals, r²SCAN+rVV10's barriers have a median error of 26% against 87 measurements, which misses our mark of 20%.", "Against 26 measured adsorption energies of metal atoms, nearly all on metals, r²SCAN+rVV10's median error is 26% (0.53 eV; always guessing the measured median gives 15%), and it binds too strongly in 21. That misses our mark of 10%.", "A harder search from other starts, begun on another potential, was made for 7 random cases of this sort (1 slower one had not ended, and may do worse). It changed none of 27 barriers by over 0.03 eV, and 1 more had a value in only one of the searches. Rearranged structures are only met by chance, and it met one over 0.1 eV below the usual search's lowest in none of those cases.", "In 4 random cases at steps, one more layer with a finer k-mesh and more vacuum changed barriers by a mean of 0.02 eV (4% of their mean size) and at most 0.05 eV, and adsorption energies by a mean of 0.01 eV (1% or less of their mean size) and at most 0.01 eV. It changed one case's Ehrlich–Schwoebel barriers by more, from +0.09 to -0.06 eV by a hop, and from -0.07 to -0.16 by exchange. Wider terraces weren't tried. "], "meanings": "An adsorption energy is from the clean slab and the free atom, and is negative where the atom binds. The terrace's hop runs along the step, between the first and second rows behind the edge's own. A barrier for descending counts from the lowest site at the brink, or from the terrace's if the brink has none. An Ehrlich–Schwoebel barrier is the descent's saddle less that of the terrace's hop. In an exchange the adatom takes the place of an atom of the edge, and pushes it out to the step's foot. Exchange on the terrace and along the foot isn't covered, though on some (100) faces it is the terrace's easier move.", "doubts": ["Some of these results are doubtful; see the notes after them."], "energies_eV": {"barrier for hopping on the terrace": {"r²SCAN+rVV10": 0.668, "RPBE": 0.666}, "barrier for hopping along the step's foot": {"PBEsol": 0.656, "r²SCAN+rVV10": 0.483, "RPBE": 0.512}, "barrier for descending by a hop": {"PBEsol": 1.178, "r²SCAN+rVV10": 1.033, "RPBE": 0.949}, "Ehrlich–Schwoebel barrier, by a hop": {"PBEsol": 0.552, "r²SCAN+rVV10": 0.484, "RPBE": 0.4}, "barrier for descending by exchange": {"PBEsol": 0.531, "r²SCAN+rVV10": 1.006, "RPBE": 0.615}, "Ehrlich–Schwoebel barrier, by exchange": {"PBEsol": -0.095, "r²SCAN+rVV10": 0.458, "RPBE": 0.067}, "energy at the step's foot, from the terrace": {"r²SCAN+rVV10": -0.45, "RPBE": -0.39}, "adsorption energy at the step's foot": {"PBEsol": -4.693, "r²SCAN+rVV10": -4.188, "RPBE": -3.641}}, "agreement_between_methods": ["The barrier for hopping along the step's foot spans 0.173 eV among these 3 methods, or 31% of their mean size.", "They disagree on the sign of the Ehrlich–Schwoebel barrier, by exchange.", "The adsorption energy at the step's foot spans 1.052 eV among these 3 methods, or 25% of their mean size.", "Of descent by a hop and descent by exchange, descent by exchange is lower in PBEsol, r²SCAN+rVV10 and RPBE."], "rates_per_second": {"about": "At 25, 100, 250 and 400 °C, for crossing one copy of that saddle from the site that its barrier counts from, by transition-state theory with no tunnelling or recrossing. Every method takes PBEsol's prefactors, which treat the adatom alone, on a held slab, as a quantum harmonic oscillator. The prefactors haven't been checked against measurements, and an error of 0.1 eV in a barrier changes a rate 49-fold at 25 °C and 5.6-fold at 400 °C.", "hopping on the terrace": {"prefactor": "5.1e12, 5.0e12, 5.0e12, 5.0e12 (from vibrations of 4.8, 4.8 and 5.8 THz at the site, and 5.1 and 5.3 THz across the saddle)", "PBEsol": "2.4e-2, 1.8e1, 3.4e4, 2.2e6", "r²SCAN+rVV10": "2.6e1, 4.8e3, 1.8e6, 5.0e7", "RPBE": "2.8e1, 5.1e3, 1.9e6, 5.1e7", "fastest_over_slowest": "1.2e3, 2.9e2, 57, 23"}, "hopping along the step's foot": {"prefactor": "5.8e12, 5.8e12, 5.7e12, 5.7e12 (from vibrations of 4.0, 4.5 and 5.7 THz at the site, and 3.0 and 6.1 THz across the saddle)", "PBEsol": "4.8e1, 8.0e3, 2.7e6, 7.0e7", "r²SCAN+rVV10": "4.0e4, 1.7e6, 1.3e8, 1.4e9", "RPBE": "1.3e4, 7.0e5, 6.7e7, 8.4e8", "fastest_over_slowest": "8.4e2, 2.2e2, 46, 20"}, "descending by a hop": {"prefactor": "4.5e12, 4.4e12, 4.4e12, 4.4e12 (from vibrations of 3.9, 4.3 and 4.6 THz at the site, and 3.7 and 4.8 THz across the saddle)", "PBEsol": "5.5e-8, 5.5e-4, 2.0e1, 6.7e3", "r²SCAN+rVV10": "1.5e-5, 5.0e-2, 4.9e2, 8.1e4", "RPBE": "4.1e-4, 6.8e-1, 3.2e3, 3.5e5", "fastest_over_slowest": "7.4e3, 1.2e3, 1.6e2, 52"}, "descending by exchange": {"prefactor": "5.1e12, 5.0e12, 5.0e12, 5.0e12 (assumed to be that for hopping on the terrace, so these rates may be tenfold off or more)", "PBEsol": "5.4e3, 3.4e5, 3.8e7, 5.3e8", "r²SCAN+rVV10": "5.0e-5, 1.3e-1, 1.0e3, 1.5e5", "RPBE": "2.0e2, 2.5e4, 5.9e6, 1.2e8", "fastest_over_slowest": "1.1e8, 2.6e6, 3.8e4, 3.6e3"}}, "sites_and_saddles_in_PBEsol": {"terrace site": {"nearest_neighbours_A": "2 Rh at 2.30, 2 Rh at 2.33", "distance_beyond_the_edge's_row_A": -3.93, "height_over_the_edge's_row_A": 1.43, "most_displaced_atom_of_the_slab": "Rh, by 0.11 Å", "adatom's_Bader_charge_e": 0.72, "adatom's_Hirshfeld_moment_muB": 1.75, "cell's_moment_muB": 0.7, "change_in_the_work_function_eV": -0.27, "atoms_around_the_adatom_A": "Cr 0.00 0.00 0.00; Rh -1.37 1.52 -1.06; Rh 1.37 1.52 -1.06; Rh 1.36 -1.18 -1.47; Rh -1.36 -1.18 -1.47; Rh 0.00 0.44 -3.15; Rh 0.00 3.09 -2.77; Rh 2.67 0.44 -3.16; Rh -2.68 0.44 -3.16; Rh 0.00 -2.20 -3.54"}, "saddle on the terrace": {"nearest_neighbours_A": "2 Rh at 2.20", "distance_beyond_the_edge's_row_A": -3.95, "height_over_the_edge's_row_A": 1.73, "most_displaced_atom_of_the_slab": "Rh, by 0.15 Å", "adatom's_Bader_charge_e": 0.67, "adatom's_Hirshfeld_moment_muB": 2.88, "cell's_moment_muB": 1.31, "change_in_the_work_function_eV": -0.45, "adatom's_rough_share_of_the_motion_along_the_path": 0.98, "atoms_around_the_adatom_A": "Cr 0.00 0.00 0.00; Rh 0.00 1.69 -1.40; Rh 0.00 -1.20 -1.85; Rh 2.67 -1.08 -1.82; Rh -2.67 -1.07 -1.82; Rh 2.67 1.57 -1.44; Rh -2.67 1.57 -1.44; Rh 1.34 0.50 -3.43; Rh -1.34 0.50 -3.43"}, "site at the brink": {"energy_over_the_terrace_site_eV": 0.222, "nearest_neighbours_A": "2 Rh at 2.38, 2 Rh at 2.43", "distance_beyond_the_edge's_row_A": -1.32, "height_over_the_edge's_row_A": 1.57, "most_displaced_atom_of_the_slab": "Rh, by 0.07 Å", "adatom's_Bader_charge_e": 0.71, "adatom's_Hirshfeld_moment_muB": 2.71, "cell's_moment_muB": 1.56, "change_in_the_work_function_eV": -0.37, "atoms_around_the_adatom_A": "Cr 0.00 0.00 0.00; Rh -1.35 -1.08 -1.64; Rh 1.35 -1.08 -1.64; Rh -1.35 1.54 -1.31; Rh 1.35 1.54 -1.31; Rh 0.00 0.52 -3.30"}, "saddle of the descent by a hop": {"energy_over_the_terrace_site_eV": 1.4, "nearest_neighbours_A": "2 Rh at 2.29", "distance_beyond_the_edge's_row_A": 0.77, "height_over_the_edge's_row_A": 1.7, "most_displaced_atom_of_the_slab": "Rh, by 0.08 Å", "adatom's_Bader_charge_e": 0.62, "adatom's_Hirshfeld_moment_muB": 3.56, "cell's_moment_muB": 2.55, "change_in_the_work_function_eV": -0.61, "adatom's_rough_share_of_the_motion_along_the_path": 0.99, "atoms_around_the_adatom_A": "Cr 0.00 0.00 0.00; Rh 1.39 -0.47 -1.76; Rh -1.39 -0.47 -1.76; Rh 0.00 1.16 -3.25; Rh 1.34 -3.09 -2.15; Rh -1.34 -3.09 -2.16; Rh 0.00 -1.53 -3.76"}, "saddle of the descent by exchange": {"energy_over_the_terrace_site_eV": 0.753, "nearest_neighbours_A": "1 Rh at 2.12, 1 Rh at 2.16, 1 Rh at 2.28, 1 Rh at 2.41, 1 Rh at 2.42", "distance_beyond_the_edge's_row_A": -1.07, "height_over_the_edge's_row_A": 0.61, "most_displaced_atom_of_the_slab": "Rh, by 0.82 Å", "adatom's_Bader_charge_e": 0.74, "adatom's_Hirshfeld_moment_muB": 0.0, "change_in_the_work_function_eV": -0.07, "adatom's_rough_share_of_the_motion_along_the_path": 0.4, "atoms_around_the_adatom_A": "Cr 0.00 0.00 0.00; Rh -1.07 1.84 0.00; Rh -1.12 -1.73 -0.64; Rh 1.87 1.25 -0.36; Rh 1.75 -1.48 -0.73; Rh 0.39 0.16 -2.38; Rh -2.23 0.13 -2.34; Rh 0.41 2.81 -1.91; Rh 0.40 -2.51 -2.77; Rh -3.60 1.19 -0.42; Rh 3.09 0.14 -2.40; Rh -3.66 -1.44 -0.79; Rh -2.29 2.83 -1.99"}, "site at the step's foot": {"nearest_neighbours_A": "2 Rh at 2.40, 2 Rh at 2.46, 1 Rh at 2.66", "distance_beyond_the_edge's_row_A": 2.68, "height_over_the_edge's_row_A": -0.2, "most_displaced_atom_of_the_slab": "Rh, by 0.07 Å", "adatom's_Bader_charge_e": 0.78, "adatom's_Hirshfeld_moment_muB": 2.59, "cell's_moment_muB": 1.35, "change_in_the_work_function_eV": -0.18, "atoms_around_the_adatom_A": "Cr 0.00 0.00 0.00; Rh 1.37 -1.03 -1.68; Rh -1.37 -1.04 -1.68; Rh 1.34 1.58 -1.31; Rh -1.35 1.58 -1.32; Rh 0.00 -2.65 -0.20; Rh 0.00 0.56 -3.38; Rh 2.69 -2.69 -0.20; Rh -2.69 -2.69 -0.20"}, "saddle along the step's foot": {"energy_over_the_terrace_site_eV": 0.257, "nearest_neighbours_A": "1 Rh at 2.31, 1 Rh at 2.55, 1 Rh at 2.68, 1 Rh at 2.69", "distance_beyond_the_edge's_row_A": 2.39, "height_over_the_edge's_row_A": 0.21, "most_displaced_atom_of_the_slab": "Rh, by 0.15 Å", "adatom's_Bader_charge_e": 0.73, "adatom's_Hirshfeld_moment_muB": 3.41, "cell's_moment_muB": 2.34, "change_in_the_work_function_eV": -0.25, "adatom's_rough_share_of_the_motion_along_the_path": 0.99, "atoms_around_the_adatom_A": "Cr 0.00 0.00 0.00; Rh -0.01 -0.71 -2.20; Rh -0.01 1.91 -1.69; Rh 1.32 -2.27 -0.55; Rh -1.33 -2.27 -0.55; Rh 2.68 -0.66 -2.05; Rh -2.69 -0.66 -2.05; Rh 2.66 1.94 -1.72; Rh -2.68 1.94 -1.72; Rh 1.34 0.92 -3.75; Rh -1.35 0.92 -3.75"}}, "clean_surface": {"work_function_eV": {"PBEsol": 5.1, "r²SCAN+rVV10": 5.05, "RPBE": 4.79}, "largest_Hirshfeld_moment_of_an_atom_muB": {"PBEsol": 0.0, "r²SCAN+rVV10": 0.63, "RPBE": 0.0}}, "free_atom": {"moment_muB": {"PBEsol": 6.0, "r²SCAN+rVV10": 6.0, "RPBE": 6.0}}, "notes_on_the_results": {"doubts": ["For the terrace site, saddle on the terrace, site at the brink, saddle of the descent by a hop, saddle of the descent by exchange, site at the step's foot and saddle along the step's foot, the program warned in r²SCAN+rVV10 that a lower magnetic order may exist.", "For the terrace site, saddle on the terrace, saddle of the descent by a hop, saddle of the descent by exchange, site at the step's foot, saddle along the step's foot and clean slab, the program warned in r²SCAN+rVV10 that it couldn't confirm the electronic state as the lowest.", "The methods give the adatom unlike spins at its lowest site, with 2.6 μB in PBEsol, 3.6 μB in r²SCAN+rVV10 and 3.2 μB in RPBE.", "The clean slab is magnetic in r²SCAN+rVV10 (up to 0.63 μB on an atom), but not in PBEsol and RPBE. That magnetism may be an error of the functional, which its values then carry."]}, "run_times": ["r²SCAN+rVV10 relaxation of a bulk metal in the DFT code (1 atoms): 9 s on 8 vCPUs (AMD EPYC).", "r²SCAN+rVV10 relaxation of a clean slab (80 atoms): 2,379 s on 16 vCPUs (AMD EPYC).", "PBEsol relaxation of a bulk metal in the DFT code (1 atoms): 8 s on 8 vCPUs (AMD EPYC).", "PBEsol relaxation of a clean slab, 2 runs (80 atoms): 96 to 329 s each on 16 vCPUs (AMD EPYC).", "search for sites and paths on the learned potential PET-OMat-S v1.0.0 (81 atoms): 174 s on 8 vCPUs (AMD EPYC).", "PBEsol single points that steer the search in the DFT code, 7 runs (81 atoms): 12 to 27 s each on one H100.", "search for sites and paths on the learned potential PET-OMat-S v1.0.0, corrected to the DFT points so far, 3 runs (81 atoms): 126 to 375 s each on 8 vCPUs (AMD EPYC, Intel Xeon).", "PBEsol points that settle a minimum, and its search for lower states, in the DFT code, 3 runs (81 atoms): 31 to 37 s each on one H100.", "PBEsol points that settle a saddle, and its search for lower states, in the DFT code, 5 runs (81 atoms): 44 to 99 s each on one H100.", "PBEsol single point of a clean slab, with the search for lower states, in the DFT code (80 atoms): 294 s on 16 vCPUs (AMD EPYC).", "PBEsol states of a free atom in the DFT code (1 atoms): 10 s on 8 vCPUs (AMD EPYC).", "PBEsol single points for the adatom's vibrations in the DFT code, 6 runs (81 atoms): 32 to 39 s each on one H100.", "r²SCAN+rVV10 single point of a clean slab, with the search for lower states, in the DFT code (80 atoms): 6,052 s on 16 vCPUs (Intel Xeon).", "r²SCAN+rVV10 states of a free atom in the DFT code (1 atoms): 31 s on 8 vCPUs (AMD EPYC).", "r²SCAN+rVV10 points that settle a minimum, and its search for lower states, in the DFT code, 3 runs (81 atoms): 113 to 300 s each on one H100.", "r²SCAN+rVV10 points that settle a saddle, and its search for lower states, in the DFT code, 4 runs (81 atoms): 126 to 365 s each on one H100.", "RPBE relaxation of a bulk metal in the DFT code (1 atoms): 8 s on 8 vCPUs (AMD EPYC).", "RPBE relaxation of a clean slab, 2 runs (80 atoms): 199 to 441 s each on 16 vCPUs (AMD EPYC).", "RPBE single point of a clean slab, with the search for lower states, in the DFT code (80 atoms): 369 s on 16 vCPUs (AMD EPYC).", "RPBE states of a free atom in the DFT code (1 atoms): 10 s on 8 vCPUs (AMD EPYC).", "RPBE points that settle a minimum, and its search for lower states, in the DFT code, 3 runs (81 atoms): 44 to 69 s each on one H100.", "RPBE points that settle a saddle, and its search for lower states, in the DFT code, 4 runs (81 atoms): 44 to 95 s each on one H100."]}